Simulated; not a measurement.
{"formula": "Mg3Au2Ga4", "space_group": "C2/m", "property": "Bader charges", "method": {"name": "r²SCAN, with Bader's analysis of the density", "program": "our DFT code", "known_error": "In our tests on over 100 crystals, our DFT code's and VASP's mean charges of an element differed by 0.01 e in the median, and by about 0.3 e at most, in perchlorates, where our DFT code's match a calculation with all the electrons."}, "notes": ["A Bader charge is not an oxidation state: in a salt it's usually smaller, and in an alloy it also counts how the atoms share the space.", "Our own script averages the atoms' charges, and gives any maximum of the density on a bond between two like atoms of a non-metal or metalloid to those atoms.", "Electrons between the atoms, as in an electride, count as an atom's unless the density has a maximum there.", "The values leave out spin–orbit coupling."], "structure": {"cell": {"a": 10.324, "b": 4.218, "c": 8.436, "beta": 115.58}, "sites": [["Mg", "2a", 0, 0, 0], ["Mg", "4i", 0.3111, 0, 0.3703], ["Au", "4i", 0.3975, 0, 0.7352], ["Ga", "4i", 0.0077, 0, 0.3543], ["Ga", "4i", 0.2522, 0, 0.9168]], "relaxed_in": "r²SCAN", "starting_structure": "a calculated one from the Alexandria database"}, "values": {"mean_charges_e": {"Mg": 1.61, "Au": -1.74, "Ga": -0.34}, "mean_basin_volumes_Å3": {"Mg": 6.5, "Au": 31.2, "Ga": 20.9}}, "ground_state": {"method": "r²SCAN", "program": "our DFT code", "energy_above_hull_meV_per_atom": 22, "magnetic_order": "none"}, "run_times": {"this_property": ["Our DFT code, r²SCAN single point with Bader charges (9 atoms, 576 k-points): 15 s on 16 vCPUs (AMD EPYC)."]}}